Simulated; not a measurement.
{"formula": "Mg3Sb2", "space_group": "P-3m1", "property": "the gap in a hybrid that is tuned to an exact condition in this crystal", "method": {"name": "an optimally tuned hybrid, starting from the crystal as relaxed in r²SCAN+rVV10", "program": "Our DFT code; Quantum ESPRESSO 7.5 and the patched development version 8.0dev_s227 for the tuning; Wannier90 4.0.3", "run_in": "an optimally tuned hybrid", "in_general": "It is a PBE-based variant of Wing et al.'s hybrid (arXiv:2012.03278). Exact exchange has a share 1/ε∞ at long range. At short range it is tuned until removing an electron from a valence Wannier function costs its level's depth. Elements beyond Ni bring spin–orbit coupling. On 16 simple solids' measured cells, ours missed measured gaps by 0.13 eV on average, 0.4 at worst, allowing for omitted zero-point motion. Quantum ESPRESSO gives the energies, Wannier90 the function, pydefect the images' term and our DFT code the bands. Our own scripts find the share and the function's level and spread, and take spin–orbit coupling and off-mesh edges from a simpler hybrid."}, "notes": ["The crystal as relaxed in r²SCAN+rVV10 was calculated, with no atom moved, in a hybrid based on PBE whose share of exact exchange changes smoothly with the distance between electrons, from one value to another, and is half-way at 1.3 Å. That distance, set by a range parameter of 0.2 per bohr, is held fixed. Quantum ESPRESSO and Wannier90 tuned the share, and our DFT code gave the bands.", "The share at short range was tuned on a Wannier function of the topmost isolated valence bands (6 per formula unit), the one whose mean level was highest in a first trial. Its centre is at Sb, and its spread is 4.21 Å²."], "caution": "Some of these results are doubtful; see the notes after them.", "structure": {"cell": {"a": 4.554, "c": 7.216}, "sites": [["Mg", "1a", 0, 0, 0], ["Mg", "2d", "1/3", "2/3", 0.3666], ["Sb", "2d", "1/3", "2/3", 0.7721]], "relaxed_in": "r²SCAN+rVV10", "starting_structure": "a measured one from the Crystallography Open Database"}, "values": {"band_gap_by_the_optimally_tuned_hybrid_in_eV": null, "excess_of_the_least_direct_gap_over_the_band_gap_by_the_optimally_tuned_hybrid_in_eV": null, "tuned_share_of_exact_exchange_at_short_range_in_%": 26.2, "spread_of_the_Wannier_function_that_it's_tuned_on_in_Å²": 4.21}, "notes_on_the_results": {"notes": ["At long range the share is 8.9%, the inverse of the electronic permittivity, which by perturbation theory in r²SCAN is 11.3, the mean of the principal values 10.8, 10.8 and 12.2.", "In exact theory, taking an electron out of the highest filled level costs just that level's depth. A solid's bands are too spread out to show whether a hybrid obeys this, so it is asked of the function. In a cell of 40 atoms, with 0.18 eV added for the hole's periodic images, taking the electron out cost 0.02 eV more than the depth at a share of 24%, and 0.02 eV less than the depth at a share of 28%. A straight line through those gives the tuned share, 26.2%. An error of a tenth in the images' term would move that by 1.8 points.", "Band gap in the tuned hybrid, without spin–orbit coupling: 0.70 eV, indirect, from Γ to a point near k = (0.44, 0, 0.33). The least direct gap is 1.90 eV, at Γ. Here k is in the reciprocal axes of the conventional cell.", "The gap with the coupling isn't given. With the coupling, r²SCAN's gap is 0.47 eV, but it may be one between inverted bands, which this hybrid would misjudge. In an ordinary gap the coupling makes about the same change in r²SCAN and in the hybrid, and that couldn't be shown here."]}, "run_times": {"this_calculation": ["Our DFT code, r²SCAN DFPT permittivity and Born charges with their ground state (5 atoms, 144 k-points, 600-point k-mesh for the field's response in a reduced basis): 2.4 min on 4 vCPUs (AMD EPYC).", "pydefect, image-charge correction: 2 s on 4 vCPUs (Intel Xeon).", "Our DFT code, PBE-based global hybrid single point (5 atoms, 144 k-points): 10 s on 16 vCPUs (AMD EPYC).", "Our DFT code, PBE-based global hybrid single point with band energies (5 atoms, 144 k-points, bands at 2 k-points): 18 s on 16 vCPUs (AMD EPYC).", "Our DFT code, range-separated hybrid single point (5 atoms, 144 k-points): 18 s on 16 vCPUs (Intel Xeon).", "Our DFT code, r²SCAN+SOC single point with band energies (5 atoms, 144 k-points, with a search for the band edges over many further k-points): 23 s on 16 vCPUs (AMD EPYC)."]}}